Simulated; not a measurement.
{"formula": "Mn2FeB2", "space_group": "Cmmm", "property": "Bader charges", "method": {"name": "r²SCAN, with Bader's analysis of the density", "program": "our DFT code", "known_error": "In our tests on over 100 crystals, our DFT code's and VASP's mean charges of an element differed by 0.01 e in the median, and by about 0.3 e at most, in perchlorates, where our DFT code's match a calculation with all the electrons."}, "notes": ["A Bader charge is not an oxidation state: in a salt it's usually smaller, and in an alloy it also counts how the atoms share the space.", "Our own script averages the atoms' charges, and gives any maximum of the density on a bond between two like atoms of a non-metal or metalloid to those atoms.", "Electrons between the atoms, as in an electride, count as an atom's unless the density has a maximum there.", "The remaining notes are on the crystal's structure and ground state.", "r²SCAN puts the magnetic metals Cr, Fe and Co too low in energy beside many of their compounds, so one that has been made can seem unstable, most of all where that element is among its competing phases.", "r²SCAN can give a metal moments that are too large, or that the real one lacks, and can choose the wrong order."], "values": {"mean_charges_e": {"Mn": 0.62, "Fe": 0.09, "B": -0.66}, "mean_basin_volumes_Å3": {"Mn": 9.4, "Fe": 11.4, "B": 7.6}}, "structure": {"cell": {"a": 2.926, "b": 10.662, "c": 2.905}, "sites": [["Mn", "4i", 0, 0.1406, 0], ["Fe", "2c", 0.5, 0, 0.5], ["B", "4j", 0, 0.2966, 0.5]], "relaxed_in": "r²SCAN", "starting_structure": "a calculated one from the Open Quantum Materials Database"}, "ground_state": {"method": "r²SCAN", "program": "our DFT code", "energy_above_hull_meV_per_atom": 67, "magnetic_order": "ferromagnetic"}, "notes_on_the_results": {"notes": ["The remaining notes are on the crystal's structure and ground state.", "Another structure of this formula, one from Alexandria in space group P4/mbm, lies 31 meV per atom below the crystal."]}, "run_times": {"this_property": ["Our DFT code, r²SCAN single point with Bader charges (5 atoms, 1,944 k-points, spin-polarised): 70 s on 4 vCPUs (AMD EPYC)."]}}